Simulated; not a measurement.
{"formula": "NaHoCr2O8", "space_group": "I-4m2", "property": "refractive index and optical absorption", "method": {"name": "r²SCAN by independent particles, moved to HSE06's gap, without excitons, local fields, phonons or spin–orbit coupling", "program": "our DFT code", "known_error": "We have no test with 4f electrons held in the core, and in our tests on 54 other crystals with direct gaps over 1.2 eV, it missed the refractive index measured below the gap by 3% on average."}, "notes": ["The 4f electrons of Ho are held in the core, so every transition from or to them is missing, and the real crystal can absorb light below these onsets.", "The chromate ion also absorbs light below this gap, by an excitation within the ion, so the gap is no edge of absorption. The onsets and the Abbe number are then too high, and the index too low.", "The onsets share the error of HSE06's gap. We have no test on chromates, and in our tests on 35 oxides of other early transition metals with wide gaps, HSE06 lay 1.0 eV above the measured edge of absorption on average.", "The remaining notes are on the crystal's structure and ground state.", "Ho is calculated as trivalent, with its 4f electrons held in the core, so their moment and levels are left out. Its PAW file is pslibrary's, regenerated with an added f projector that was set by agreement with VASP.", "The gap in r²SCAN is usually too narrow, but the 4f levels that are left out, above all Pr's and Tb's, can really lie inside a wide gap, and make the real one narrower still."], "structure": {"cell": {"a": 7.124, "c": 6.147}, "sites": [["Na", "2a", 0, 0, 0], ["Ho", "2c", 0, 0.5, 0.25], ["Cr", "2b", 0, 0, 0.5], ["Cr", "2d", 0, 0.5, 0.75], ["O", "8i", 0.1869, 0, 0.6554], ["O", "8i", 0.3219, 0, 0.0812]], "relaxed_in": "r²SCAN", "starting_structure": "a calculated one from the Alexandria database"}, "values": {"refractive_index_at_long_wavelengths": 2.11, "electronic_permittivity": 4.44, "refractive_index_at_589_nm": 2.2, "refractive_index_at_589_nm_by_polarisation": {"across c": 2.16, "along c": 2.29}, "birefringence_at_long_wavelengths": 0.122, "birefringence_at_589_nm": 0.131, "abbe_number": 15, "onset_of_direct_absorption_at_1_per_μm_eV": 3.64, "onset_above_band_gap_eV": 0.16, "onset_of_direct_absorption_at_10_per_μm_eV": 4.08, "direct_absorption_at_589_nm_per_μm": 0, "efficiency_of_an_ideal_solar_cell_0.5_μm_thick_by_direct_absorption_percent": 0.7}, "ground_state": {"method": "r²SCAN", "program": "our DFT code", "energy_above_hull_meV_per_atom": 0, "magnetic_order_without_4f_moments": "none"}, "notes_on_the_results": {"notes": ["Every transition is moved up by 1.06 eV, which makes the least direct gap 3.48 eV, as in HSE06. That is also its band gap.", "The transition across r²SCAN's least direct gap, at Γ, is forbidden or nearly so: its Kane energy 2|p|²/m is under 0.01 eV. The first transition at that point whose mean Kane energy is 1 eV or more lies 2.51 eV higher.", "Some polarisation reaches 1 per μm at 3.63 eV, and at 3.93 eV all of them do, a spread of 0.30 eV. By axis, it is first reached at 3.63 eV across c and 3.93 eV along c.", "Up to 10 eV, the mean ε₂, smoothed by 0.1 eV, has peaks of 8.1 at 4.6 eV, 4.3 at 6.1 eV, 4.7 at 6.7 eV and 5.2 at 7.4 eV."]}, "run_times": {"this_property": ["Our DFT code, HSE06 single point (12 atoms, 4×4×4 k-mesh): 37 s on 16 vCPUs (Intel Xeon).", "Our DFT code, r²SCAN single point with independent-particle optics (12 atoms, 5×5×5 k-mesh, 98 bands, k·p interpolation between the k-points): 86 s on 4 vCPUs (Intel Xeon).", "Our DFT code, r²SCAN single point with independent-particle optics (12 atoms, 5×5×5 k-mesh, 1 k-point for the optics, 33 empty bands): 20 s on 4 vCPUs (Intel Xeon).", "Together these used 17 vCPU-minutes."]}}